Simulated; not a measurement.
{"formula": "Ti6BP2", "space_group": "P-62m", "property": "relaxed structure and formation energy", "method": {"name": "r²SCAN", "program": "dft", "known_error": "On compounds other than oxides and halides in our tests, it missed measured formation enthalpies by 0.06 eV per atom and volumes by 1.6% on average. Its competing phases and elements may have used any of our builds. Put on one zero, their energies agreed within 0.13 meV per atom in nine of ten, but about one magnetic run in fifty ended in another state."}, "notes": ["A learned potential took the relaxation's first steps, and DFT finished it. No distortion of lower symmetry was looked for, except any that an order of spins or orbitals brings, so the crystal may be unstable against one.", "The hull is built from a list of measured and predicted phases of these elements, in the same method. Most of those were relaxed by a learned potential and then loosely by DFT, which in a few left the potential's cell as it was.", "In our tests the cohesive energies of 22 transition metals missed by 0.4 eV per atom on average, and a compound carries its elements' errors in proportion.", "The states at the Fermi level are averaged over about 0.1 eV.", "A label such as Ti1 counts that element's sites, in the structure's order.", "Our list of phases has no other structure of this formula, so none was compared."], "structure": {"cell": {"a": 6.564, "c": 3.369}, "sites": [["Ti", "3f", 0.405, 0, 0], ["Ti", "3g", 0.7592, 0, 0.5], ["B", "1a", 0, 0, 0], ["P", "2d", "1/3", "2/3", 0.5]], "relaxed_in": "r²SCAN", "before_relaxation": {"source": "a guess, made by putting other elements into another crystal's structure, and relaxing or resizing it with learned potentials", "space_group": "P-62m", "cell": {"a": 6.569, "c": 3.367}, "sites": [["Ti", "3f", 0.4031, 0, 0], ["Ti", "3g", 0.7598, 0, 0.5], ["B", "1a", 0, 0, 0], ["P", "2d", "1/3", "2/3", 0.5]]}}, "values": {"formation_energy_eV_per_atom": -1.021, "energy_above_hull_meV_per_atom": 0, "cohesive_energy_eV_per_atom": 5.58, "band_gap_eV": 0.0, "states_at_fermi_level_per_eV_per_atom": 0.29, "unenhanced_sommerfeld_coefficient_mJ_per_K2_per_mol_of_atoms": 0.68, "density_g_per_cm3": 4.76, "volume_Å3_per_atom": 13.97, "magnetic_order": "none", "dimensions_of_bonding": 3, "is_polar": false, "nearest_neighbours_Å": {"Ti–B": 2.31, "Ti–P": 2.55}, "neighbours": {"Ti1": "4 P at 2.61 Å, 1 B at 2.66 Å and 12 Ti (6 at 2.86 to 2.87 and 6 at 3.37 to 3.45 Å)", "Ti2": "2 B at 2.31 Å (94° apart), 2 P at 2.55 Å and 10 Ti (8 at 2.74 to 2.87 and 2 at 3.37 Å) [TiB₂P₂ tetrahedron, angles 94 to 117°]", "B": "9 Ti (6 at 2.31 and 3 at 2.66 Å) [BTi₉ tricapped trigonal prism]", "P": "9 Ti (3 at 2.55 and 6 at 2.61 Å)"}, "lowest_mixture_of_other_formulas": [{"formula": "Ti3P", "space_group": "P4_2/n", "share_of_atoms": 0.556, "formation_energy_eV_per_atom": -0.927, "structure_is_from": "the Materials Project"}, {"formula": "Ti2P", "space_group": "Pnma", "share_of_atoms": 0.25, "formation_energy_eV_per_atom": -1.165, "structure_is_from": "OQMD"}, {"formula": "Ti3B4", "space_group": "Immm", "share_of_atoms": 0.194, "formation_energy_eV_per_atom": -0.993, "structure_is_from": "the Materials Project"}], "energy_above_that_mixture_meV_per_atom": -22}, "notes_on_the_results": {"notes": ["Through its 4 P, Ti1 shares edges with 8 Ti, and corners with 16 Ti (Ti–P–Ti 67 to 140°). Through its 2 P, Ti2 shares edges with 2 Ti, and corners with 12 Ti (Ti–P–Ti 67 to 140°). That count leaves out B.", "The formation energy is relative to ω-Ti (lower in r²SCAN than its usual form), α-rhombohedral B and black P (measured enthalpies usually start from red P or else from white P, which lies higher).", "The relaxed crystal is itself among the listed phases, one built by analogy with a form of Ti₆Si₂B.", "No lower state came from starting with parallel spins."]}, "run_times": {"relaxation_and_ground_state": ["The learned potential PET-MAD, first guess at the structure, which DFT may not use (9 atoms): 15 s on 4 vCPUs (AMD EPYC).", "r²SCAN single point, 5 runs (9 atoms): from 7 s (297 k-points, light settings) to 17 s (297 k-points, spin-polarised, light settings) on 4 vCPUs (AMD EPYC), summing to 65 s.", "r²SCAN relaxation (9 atoms, 396 k-points, 6 steps): 30 s on 4 vCPUs (AMD EPYC).", "r²SCAN single point with band energies (9 atoms, 432 k-points, bands at 158 k-points): 19 s on 4 vCPUs (AMD EPYC).", "Together these used 8.6 vCPU-minutes."]}}